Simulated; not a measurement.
{"formula": "Sc4BiSbSe2", "space_group": "P2/m", "property": "relaxed structure and formation energy", "method": {"name": "r²SCAN", "program": "dft", "known_error": "On compounds other than oxides and halides in our tests, it missed measured formation enthalpies by 0.06 eV per atom and volumes by 1.6% on average. Its competing phases and elements may have used any of our builds. Put on one zero, their energies agreed within 0.13 meV per atom in nine of ten, but about one magnetic run in fifty ended in another state."}, "notes": ["A learned potential took the relaxation's first steps, and DFT finished it. No distortion of lower symmetry was looked for, except any that an order of spins or orbitals brings, so the crystal may be unstable against one.", "The values with spin–orbit coupling rest on a further run, with no atom moved. All the others leave it out.", "The hull is built from a list of measured and predicted phases of these elements, in the same method. Most of those were relaxed by a learned potential and then loosely by DFT, which in a few left the potential's cell as it was.", "In our tests the cohesive energies of 22 transition metals missed by 0.4 eV per atom on average, and a compound carries its elements' errors in proportion.", "Without spin–orbit coupling, which lowers free atoms of Tl, Pb, Bi and Po, the cohesive energy is too high.", "The states at the Fermi level are averaged over about 0.1 eV.", "A label such as Sc1 counts that element's sites, in the structure's order.", "Our list of phases has no other structure of this formula, so none was compared."], "structure": {"cell": {"a": 6.968, "b": 4.013, "c": 7.033, "beta": 109.26}, "sites": [["Sc", "2m", 0.249, 0, 0.7342], ["Sc", "2n", 0.2621, 0.5, 0.2704], ["Bi", "1a", 0, 0, 0], ["Sb", "1e", 0.5, 0.5, 0], ["Se", "1f", 0, 0.5, 0.5], ["Se", "1g", 0.5, 0, 0.5]], "relaxed_in": "r²SCAN", "before_relaxation": {"source": "a calculated one from the Alexandria database", "space_group": "P2/m", "cell": {"a": 6.946, "b": 4.017, "c": 7.086, "beta": 109.15}, "sites": [["Sc", "2m", 0.2484, 0, 0.7303], ["Sc", "2n", 0.2632, 0.5, 0.275], ["Bi", "1a", 0, 0, 0], ["Sb", "1e", 0.5, 0.5, 0], ["Se", "1f", 0, 0.5, 0.5], ["Se", "1g", 0.5, 0, 0.5]]}}, "values": {"formation_energy_eV_per_atom": -1.372, "energy_above_hull_meV_per_atom": 47, "cohesive_energy_eV_per_atom": 4.62, "band_gap_eV": 0.0, "states_at_fermi_level_per_eV_per_atom": 0.5, "unenhanced_sommerfeld_coefficient_mJ_per_K2_per_mol_of_atoms": 1.18, "density_g_per_cm3": 5.98, "volume_Å3_per_atom": 23.21, "magnetic_order": "none", "formation_energy_with_spin_orbit_eV_per_atom": -1.365, "band_gap_with_spin_orbit_eV": 0.0, "states_at_fermi_level_with_spin_orbit_per_eV_per_atom": 0.5, "dimensions_of_bonding": 3, "is_polar": false, "nearest_neighbours_Å": {"Sc–Se": 2.76, "Sc–Sb": 2.9, "Sc–Bi": 2.94}, "neighbours": {"Sc1": "3 Se (1 at 2.77 and 2 at 2.80 Å), 2 Sb at 2.90 Å and 1 Bi at 2.94 Å", "Sc2": "3 Se (2 at 2.76 and 1 at 2.81 Å), 1 Sb at 2.91 Å and 2 Bi at 2.95 Å", "Bi": "6 Sc (2 at 2.94 and 4 at 2.95 Å) [octahedron, angles 86 to 94°]", "Sb": "6 Sc (4 at 2.90 and 2 at 2.91 Å) [octahedron, angles 86 to 94°]", "Se1": "6 Sc (4 at 2.80 and 2 at 2.81 Å) [SeSc₆ octahedron, angles 87 to 93°]", "Se2": "6 Sc (4 at 2.76 and 2 at 2.77 Å) [SeSc₆ octahedron, angles 87 to 93°]"}, "shortest_distances_of_other_pairs_Å": {"Sc–Sc": 3.79}, "lowest_mixture_of_other_formulas": [{"formula": "Sc2SbSe", "space_group": "Pnma", "share_of_atoms": 0.5, "formation_energy_eV_per_atom": -1.494, "structure_is_by_analogy": true}, {"formula": "ScBi", "space_group": "P6_3/mmc", "share_of_atoms": 0.25, "formation_energy_eV_per_atom": -0.85, "structure_is_from": "our own calculations"}, {"formula": "ScSe", "space_group": "P6_3/mmc", "share_of_atoms": 0.25, "formation_energy_eV_per_atom": -1.836, "structure_is_by_analogy": true}], "energy_above_that_mixture_meV_per_atom": 47}, "notes_on_the_results": {"notes": ["Through its 3 Se, each Sc shares edges with 3 Sc, and corners with 9 Sc (Sc–Se–Sc 91 to 180°). That count leaves out Bi and Sb.", "The formation energy is relative to hcp Sc (ferromagnetic in r²SCAN, unlike the real metal; the moments lower that metal by about 40 meV per Sc atom), rhombohedral Bi, rhombohedral Sb and trigonal Se.", "The ScSe in the mixture lies 33 meV per atom below a measured form, which is in space group Fm-3m (COD 1537916).", "No lower state came from starting with parallel spins."]}, "run_times": {"relaxation_and_ground_state": ["The learned potential PET-MAD, first guess at the structure, which DFT may not use (8 atoms): 11 s on 4 vCPUs (AMD EPYC).", "r²SCAN single point, 4 runs (8 atoms): from 10 s (168 k-points, light settings) to 17 s (168 k-points, spin-polarised, light settings) on 4 vCPUs (AMD EPYC), summing to 54 s.", "r²SCAN single point (8 atoms, 432 k-points): 5 s on 16 vCPUs (AMD EPYC).", "r²SCAN relaxation (8 atoms, 224 k-points, 5 steps): 12 s on 16 vCPUs (AMD EPYC).", "r²SCAN single point with band energies (8 atoms, 240 k-points, bands at 298 k-points): 13 s on 16 vCPUs (AMD EPYC).", "r²SCAN single point with density of states (8 atoms, 96 k-points, 768-point k-mesh for the density of states): 9 s on 16 vCPUs (AMD EPYC).", "r²SCAN+SOC single point with density of states (8 atoms, 96 k-points, 768-point k-mesh for the density of states): 30 s on 16 vCPUs (AMD EPYC).", "Together these used 23 vCPU-minutes."]}}